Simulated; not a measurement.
{"formula": "La2Mg4CoRh", "space_group": "Amm2", "property": "electric field gradients and quadrupole couplings", "method": {"name": "r²SCAN", "program": "dft", "known_error": "In our tests on 74 crystals, none a known magnet or with a U, 83 quadrupole couplings lay typically 10% from the measured ones, but small ones can be far off, and in four salts with nearly degenerate d orbitals Fe's Mössbauer splittings were mostly 1.6 to 3 times too large."}, "notes": ["The gradients are for atoms at rest. Vzz is the tensor's principal value of largest size. A coupling is the size of eQVzz/h, for the isotope's tabulated quadrupole moment Q (Stone, IAEA, INDC(NDS)-0833, 2021). A site's number counts its element's sites in the structure's order.", "The gradients are those of the magnetic state, whose order, uneven filling of the orbitals or slight distortion can give a site a gradient or an asymmetry that the structure's symmetry forbids. Where it makes a site's atoms differ, the largest is given. An NQR line leaves out the hyperfine field of that order, which would split it.", "The remaining notes are on the crystal's structure and ground state.", "r²SCAN puts the magnetic metals Cr, Fe and Co too low in energy beside many of their compounds, so one that has been made can seem unstable, most of all where that element is among its competing phases.", "r²SCAN can give a metal moments that are too large, or that the real one lacks, and can choose the wrong order."], "caution": "Some of these results are doubtful; see the notes after them.", "structure": {"cell": {"a": 8.625, "b": 4.142, "c": 10.355}, "sites": [["La", "2a", 0, 0, 0], ["La", "2b", 0.5, 0, 0.1246], ["Mg", "4c", 0.1969, 0, 0.7171], ["Mg", "4c", 0.3071, 0, 0.4049], ["Co", "2a", 0, 0, 0.2857], ["Rh", "2b", 0.5, 0, 0.8333]], "relaxed_in": "r²SCAN", "starting_structure": "a calculated one from the Open Quantum Materials Database"}, "values": {"sites": {"La1": {"Vzz_1e21_V_per_m2": -3.04, "asymmetry": 0.12, "isotope": "139La", "quadrupole_coupling_size_MHz": 15.1, "highest_NQR_line_MHz": 3.24}, "La2": {"Vzz_1e21_V_per_m2": -4.06, "asymmetry": 0.39, "isotope": "139La", "quadrupole_coupling_size_MHz": 20.2, "highest_NQR_line_MHz": 4.27}, "Mg1": {"Vzz_1e21_V_per_m2": -0.98, "asymmetry": 0.48, "isotope": "25Mg", "quadrupole_coupling_size_MHz": 4.7, "highest_NQR_line_MHz": 1.35}, "Mg2": {"Vzz_1e21_V_per_m2": 0.97, "asymmetry": 0.55, "isotope": "25Mg", "quadrupole_coupling_size_MHz": 4.67, "highest_NQR_line_MHz": 1.33}, "Co": {"Vzz_1e21_V_per_m2": -4.38, "asymmetry": 0.47, "Vzz_axis": "along a", "isotope": "59Co", "quadrupole_coupling_size_MHz": 44.5, "highest_NQR_line_MHz": 9.31}, "Rh": {"Vzz_1e21_V_per_m2": 10.9, "asymmetry": 0.95}}}, "ground_state": {"method": "r²SCAN", "program": "dft", "energy_above_hull_meV_per_atom": 64, "magnetic_order": "ferromagnetic", "kind_of_order_is_decided_in_this_method": false}, "notes_on_the_results": {"notes": ["By Löwdin's projections, Co's d orbitals hold 7.89 electrons, and dxy + dx²−y² − (dxz + dyz)/2 − dz² is −0.02, with z along the axis of Vzz. These counts move charge from anions to cations, so they compare only between sites with like neighbours, and to about 0.03 electron. A positive imbalance makes Vzz more positive, but uneven p orbitals, which aren't counted, often outweigh it.", "At La1, La2, Mg1, Mg2 and Rh, a coarser mesh of k-points may change the gradient by up to a quarter, or by 0.04 × 10²¹ V/m² where it is small.", "Where the asymmetry is near 1, Vzz's sign and axis say little.", "The remaining notes are on the crystal's structure and ground state.", "The magnetic order is undecided, since the lowest states are too close to rank with confidence."]}, "run_times": {"this_property": ["r²SCAN single point with electric field gradients, 2 runs (8 atoms, spin-polarised): 91 s (2,160 k-points) and 92 s (1,024 k-points) on 16 vCPUs (AMD EPYC).", "r²SCAN single point (8 atoms, 576 k-points, spin-polarised): 56 s on 16 vCPUs (AMD EPYC).", "Together these used 64 vCPU-minutes."]}}